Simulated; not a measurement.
{"step": "Ru(cymene)(tmm)* → Ru(cyclo[C(C(CH3)2)CHCHC(CH3)CHCH])(tmm)* + H*", "covered_by": "NH*, 6 in the cell, or 3.8 a nm²", "abbreviations": {"tmm": "trimethylenemethane, C4H6", "cymene": "p-cymene, C10H14"}, "face": "Ru(0001)", "about": "Part of a network of reactions for the thermal atomic layer deposition of Ru on itself. The slab was cut from the crystal at rev-vdW-DF2's lattice (a = 2.711, c = 4.276 Å), and is 6.4 Å thick, with its lowest 50% of atoms held. In rev-vdW-DF2's tests of this slab with Cl, CO and an adatom, a finer k-mesh than the energies' moved an energy of adsorption by up to 0.01 eV (0.5%), a wider cell (where the site was the same) by 0.01 eV (0.6%), and more held layers by 0.07 eV (3.3%), where the percentages are of those energies' mean size.", "method": "Plane-wave PAW DFT in our DFT code. rev-vdW-DF2 made the structures and vibrations, from starts that learned potentials proposed, and r²SCAN+rVV10, optB88-vdW and RPBE are single points on those structures. optB88-vdW is close kin to rev-vdW-DF2, so their agreement shows little. RPBE has no dispersion, so it binds large fragments too weakly, to the slab and to each other. A star marks what is adsorbed. Energies are electronic, with no zero-point energy unless they say so. PET-MAD ran with D3 dispersion. The slab is Ru100, with its lowest 50 atoms held, in a cell of 1.59 nm² by 25 Å, with a dipole correction. Its k-mesh is 2×2 shifted for structures and 3×3 shifted for energies, which are extrapolated from a Gaussian smearing of 0.2 eV. Each energy had a search for lower electronic states. rev-vdW-DF2's also tested for a magnet, and the other methods have spin only where it found one. In a bond or a structure the slab's atoms are marked (s) and the layer's (l), and z is from the slab's highest atom under the layer alone. Atoms count as bonded within 1.22 times the sum of their covalent radii plus 0.1 Å, and hollows of different stacking aren't told apart. Wavenumbers are with the slab held still, so by the reduced mass the stretch of a bond to one of its atoms is too low, by up to about half where that atom is much the lighter. The layer is held still too, so the stretch of a heavy atom's bond to one of its light atoms can be several times too low. The layer's copies are spectators, and whatever the equation names is added to them. Every structure has that same count, which stay whole on the slab but are arranged anew, and its energy is taken against the layer alone, as its own search arranged it, which needn't be the lowest way. What is added can squeeze the spectators into the rest of a small cell, which can cost more than on a wide face at this coverage. Only a metal atom that is added, bare or in a complex, may bond to spectators, and not if one of its ligands is their like. Any other bond to one counts as another species, and so as another step. Whether such a layer would form, or last at a process's temperature, isn't tested here. Each reactant and product is at its lowest found, in a cell of its own with the whole layer. But Ru(cymene)(tmm)* was sought by landing the free molecule, so a lower form may lie behind a barrier. A path may pass through such a form, and the values still count from the given one.", "the_layer_alone_in_rev-vdW-DF2": {"copies_by_their_bonds": {"N to 3 Ru": 6}}, "search": "The learned potential PET-MAD began 18 scans and 40 guesses with the bonds half made, tried tops in 64 further arrangements of the spectators, and refined the lowest. DFT tried 3 of its lowest paths, and a lower one may exist. Moves between sites, of the spectators too, are taken to be faster than the step.", "known_errors": ["Against 15 barriers of small molecules on Ru, Rh, Ir and NiAl, derived from measurements (three are those of functionals that match molecular beams, one of them RPBE), the mean absolute error was 0.41 eV (46% of the mean size) in rev-vdW-DF2, 0.50 (55%) in r²SCAN+rVV10, 0.35 (39%) in optB88-vdW and 0.16 (18%) in RPBE. On average rev-vdW-DF2 put the 7 from the gas 0.56 eV (77%) too low, the 5 splittings on the surface 0.29 eV (31%) too low and the 3 recombinations 0.28 eV (22%) too high. In rev-vdW-DF2, 29 differences between them of over 0.2 eV (0.87 on average) were 58% off, and 86% had the right sign. So rev-vdW-DF2 missed our pass mark (0.2 eV and 25%, with differences under 50% off and 85% right in sign). RPBE met it. Trends between faces are barely tested. No measured case had a halogen, a precursor or a large ligand, or was on Mo or a silicide.", "In all 26 whole reactions that were checked against tabulated enthalpies (of metal halides, carbonyls and RuO₄), all four methods put the way from the gaseous precursor to the film too far uphill, by a mean 1.6 to 1.9 eV a molecule (47% to 57% of the mean size). Their spread doesn't show this error, and how it's shared among the steps is unknown.", "That check is of clean faces. Among spectators only two values were checked, water's binding among O on Ru and CO's barrier to burning among O on Rh (with 0.44 of a layer, against the measured 0.5), and the mean absolute error was 0.18 eV (20% of the mean size) in rev-vdW-DF2, 0.33 (37%) in r²SCAN+rVV10, 0.18 (21%) in optB88-vdW and 0.27 (30%) in RPBE. These are too few for a pass.", "A lower arrangement may exist. A fragment that is no step's reactant has seldom had such a start.", "Of 161 random states and tops on covered faces, a search twice as long from another seed found one lower by over 0.1 eV for 29 (18%), by 1.12 eV at most, and only a higher one for 25. It found one for 1 of the 2 that had none.", "In 14 random cases with no spin in the narrower cells, VASP's r²SCAN+rVV10 gave the saddles' heights over their two ends within 0.008 eV of this program's on average (1.0% of their mean size), and 0.04 eV at worst."], "outcome": "The top is a saddle that was converged on DFT's forces, with a negative curvature along its mode. DFT relaxations from its two sides gave the structures before and after it. Those could stop at 0.05 eV/Å, so either may be a shelf and no true minimum.", "top_above_the_reactants_eV": {"covered": {"rev-vdW-DF2": 0.37, "r²SCAN+rVV10": 0.37, "optB88-vdW": 0.46, "RPBE": 0.51, "range": "0.14 eV, 33% of their mean size (0.09 eV without RPBE)"}, "clean": {"rev-vdW-DF2": 0.2, "r²SCAN+rVV10": 0.18, "optB88-vdW": 0.29, "RPBE": 0.38}}, "top_above_the_free_molecule_eV": {"covered": {"rev-vdW-DF2": -0.6, "r²SCAN+rVV10": -1.03, "optB88-vdW": -0.49, "RPBE": 2.5, "range": "3.53 eV, 306% of their mean size (0.54 eV without RPBE)", "signs": "differ, but only by RPBE's"}, "clean": {"rev-vdW-DF2": -1.6, "r²SCAN+rVV10": -2.1, "optB88-vdW": -1.45, "RPBE": 1.41}}, "rise_of_the_top_from_the_clean_face_eV": {"rev-vdW-DF2": 1.0, "r²SCAN+rVV10": 1.07, "optB88-vdW": 0.96, "RPBE": 1.09, "range": "0.13 eV, 13% of their mean size (0.11 eV without RPBE)", "signs": "agree"}, "rates": {"about": "By transition-state theory, at kT/h over the highest in free energy of the top and the two sides, with no tunnelling, diffusion or count of equivalent paths. Where two fragments meet, a constant is per site, and is to be multiplied by both coverages. The adsorbate's atoms vibrate harmonically on a rigid slab, with imaginary modes and those under 50 cm⁻¹ raised to that, which understates the entropy of what is loosely bound. They leave out the layer's own vibrations and the entropy of its arrangements. The products apart have no energy here, so no rise to them is counted.", "°C": [200, 300, 400], "forward": {"rev-vdW-DF2_zero_point_change_to_the_top_eV": -0.14, "rev-vdW-DF2_prefactor_over_the_top_at_300_°C_per_s": "6.7e+12", "log10_rate_constant_per_s": {"rev-vdW-DF2": [10.3, 10.8, 11.2], "r²SCAN+rVV10": [10.2, 10.8, 11.1], "optB88-vdW": [9.3, 10.0, 10.5], "RPBE": [8.8, 9.5, 10.1], "range": [1.5, 1.3, 1.1], "range_without_RPBE": [1.0, 0.8, 0.7]}}, "from_the_gas": {"about": "Of an ideal gas that is trapped at every collision, and then either leaves or takes this step, on 15 sites a nm². It assumes a free way to where the path begins, which may be a ready hole in the layer, so the real chance may be orders of magnitude lower.", "collisions_per_site_and_s_at_10_Pa": [4700.0, 4300.0, 4000.0], "log10_chance_per_collision_if_the_way_in_is_free": {"rev-vdW-DF2": [0.0, -0.1, -0.3], "r²SCAN+rVV10": [0.0, 0.0, 0.0], "optB88-vdW": [-0.1, -0.4, -1.0], "RPBE": [-30.9, -26.4, -23.2], "range": [30.9, 26.4, 23.2], "range_without_RPBE": [0.1, 0.4, 1.0]}}}, "in_rev-vdW-DF2": {"apart": {"Ru(cymene)(tmm)*": "C to 1 Ru (×4)"}, "along_the_path": {"before": {"eV_against_the_top_on_the_structures_mesh": -0.24, "parting_C22–H23_Å": 1.15, "bonded": "C to 1 Ru (×3); H to 1 Ru"}, "top": {"eV_against_the_top_on_the_structures_mesh": 0.0, "parting_C22–H23_Å": 1.45, "bonded": "C to 1 Ru (×4); H to 1 Ru"}, "after": {"eV_against_the_top_on_the_structures_mesh": -0.49, "parting_C22–H23_Å": 2.29, "bonded": "C to 1 Ru (×4); H to 3 Ru"}}, "at_the_top": {"bonds_to_the_slab_Å": {"C16–Ru(s)": [2.38], "C19–Ru(s)": [2.28], "C22–Ru(s)": [2.42], "H23–Ru(s)": [1.71], "C32–Ru(s)": [2.25]}, "own_bonds_Å": {"Ru1–C2": 2.16, "Ru1–C5": 2.03, "C2–C5": 1.44, "Ru1–C6": 2.16, "C5–C6": 1.44, "Ru1–C9": 2.19, "C5–C9": 1.44, "Ru1–C16": 2.29, "C12–C16": 1.52, "Ru1–C17": 2.22, "C16–C17": 1.46, "Ru1–C19": 2.33, "C17–C19": 1.45, "Ru1–C21": 2.33, "C19–C21": 1.47, "C21–C22": 1.49, "C22–C24": 1.52, "C22–C28": 1.53, "Ru1–C32": 2.34, "C21–C32": 1.47, "Ru1–C34": 2.24, "C16–C34": 1.45, "C32–C34": 1.46}, "bader_charge_e": -0.29, "bader_charges_e": {"Ru1": 0.66, "C2": -0.14, "C5": -0.07, "C6": -0.14, "C9": -0.14, "C12": 0.03, "C16": -0.13, "C17": -0.13, "C19": -0.18, "C21": -0.09, "C22": -0.05, "C24": 0.02, "C28": 0.02, "C32": -0.19, "C34": -0.13}, "work_function_eV": {"the_layer_alone": 4.18, "with_it": 3.67}, "wavenumbers_cm-1": "815i 43 53 70 74 90 92 109 117 154 160 167 182 218 226 245 255 273 281 309 342 353 368 369 381 399 402 431 436 455 457 478 558 577 632 648 728 729 745 747 758 762 783 848 854 861 870 880 902 924 930 934 940 971 985 1005 1009 1013 1033 1038 1061 1099 1130 1135 1219 1225 1269 1290 1330 1332 1337 1345 1350 1356 1381 1396 1409 1411 1416 1426 1428 1440 1444 1445 1452 1766 2876 2921 2923 2967 2978 2985 3004 3007 3019 3021 3024 3031 3033 3048 3099 3104 3105 3113 3135", "to_the_nearest_spectators_Å": ["H15–H(l) 2.29", "H20–N(l) 2.47", "H30–H(l) 2.57"], "structure_Å": "Ru1 0.00 0.00 3.99; C2 1.22 0.73 5.62; H3 1.28 1.82 5.68; H4 2.17 0.21 5.75; C5 0.00 0.08 6.02; C6 -1.20 0.78 5.61; H7 -1.22 1.87 5.66; H8 -2.16 0.28 5.74; C9 -0.03 -1.33 5.74; H10 -0.97 -1.87 5.89; H11 0.88 -1.91 5.89; C12 -0.15 2.95 2.89; H13 0.07 2.94 3.97; H14 0.56 3.63 2.39; H15 -1.15 3.36 2.74; C16 -0.08 1.55 2.30; C17 -1.26 0.70 2.29; H18 -2.24 1.16 2.47; C19 -1.21 -0.75 2.15; H20 -2.11 -1.29 2.41; C21 0.08 -1.45 2.17; C22 0.17 -2.93 2.35; H23 0.37 -3.91 1.30; C24 -1.02 -3.58 3.05; H25 -1.98 -3.34 2.57; H26 -1.05 -3.27 4.11; H27 -0.91 -4.67 3.01; C28 1.48 -3.36 3.01; H29 1.59 -2.88 4.00; H30 1.49 -4.45 3.15; H31 2.37 -3.12 2.40; C32 1.28 -0.61 2.14; H33 2.24 -1.05 2.40; C34 1.18 0.83 2.28; H35 2.11 1.39 2.45; Ru(s) -0.07 1.75 -0.08; Ru(s) -1.42 -0.61 -0.11; Ru(s) -0.05 -2.98 -0.06; Ru(s) 1.32 -0.63 -0.12; H(l) -2.67 4.99 2.18; N(l) -4.07 -2.14 1.16; H(l) 1.28 -6.84 2.24"}}, "notes": ["In RPBE the reactant lies above the free molecule at this structure, so barriers and rates from that state mean little there."], "doubts": ["The barrier to getting through the layer from the gas has no estimate here, and may be what limits this step."], "run_times": ["a search for a fragment's layers with the learned potential PET-MAD (162 atoms): 2,599 s on 16 vCPUs (AMD EPYC).", "anneals by molecular dynamics, and relaxations with a learned potential, and not DFT (112 atoms): 93 s on one shared H100.", "relaxations with a learned potential, and not DFT (112 atoms): 1 s on one shared H100.", "rev-vdW-DF2 relaxation of a slab in our DFT code, 4 runs (112 atoms): 84 to 139 s each on 16 vCPUs (AMD EPYC).", "rev-vdW-DF2 single point on a slab in our DFT code, with a search for lower electronic states, 3 runs (112 atoms): 97 to 1,168 s each on 16 vCPUs (AMD EPYC).", "a search for a fragment's poses with the learned potential PET-MAD (135 atoms): 1,266 s on 16 vCPUs (AMD EPYC).", "a search for a step's saddles with the learned potential PET-MAD, 2 runs (135 to 147 atoms): 1,115 to 1,317 s each on 16 vCPUs (AMD EPYC).", "a search for a fragment's poses among spectators with the learned potential PET-MAD (147 atoms): 406 s on 16 vCPUs (AMD EPYC).", "rev-vdW-DF2 search for a saddle and its ends in our DFT code, with the learned potential PET-MAD choosing the steps (147 atoms): 4,301 s on 16 vCPUs (Intel Xeon).", "r²SCAN+rVV10 single point on a slab in our DFT code, with a search for lower electronic states, 2 runs (112 to 147 atoms): 423 to 444 s each on 16 vCPUs (AMD EPYC).", "optB88-vdW single point on a slab in our DFT code, with a search for lower electronic states, 2 runs (112 to 147 atoms): 148 to 176 s each on 16 vCPUs (AMD EPYC).", "RPBE single point on a slab in our DFT code, with a search for lower electronic states, 2 runs (112 to 147 atoms): 117 to 122 s each on 16 vCPUs (AMD EPYC).", "a run of our DFT code that needed more memory (147 atoms): 1,983 s on 16 vCPUs (Intel Xeon).", "rev-vdW-DF2 single point on a slab in our DFT code, with a search for lower electronic states (147 atoms): 379 s on 32 vCPUs (AMD EPYC).", "rev-vdW-DF2 force constants of an adsorbate by finite differences in our DFT code, 6 runs (147 atoms): 1,612 to 3,103 s each on 16 vCPUs (AMD EPYC, Intel Xeon)."]}